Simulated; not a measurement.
{"series": "Defects on O's site in α-Ga2O3, at a charge of +1, as scatterers of heat", "what_changes": "the guest", "about": "These values are gathered from the members' own records, and the series may have further members that aren't given here. A pair of members is compared in the methods that have both. The methods disagree on it if two put it in opposite orders, each by more than any stated margin, and it's otherwise too close to tell if one is within that margin. Signs are counted likewise. A percentage is null where the mean size is within the margin. Agreement between methods doesn't show that they're right.", "quantities": [{"quantity": "the thermal resistivity that 1e20 defects per cm³ add at 300 K, in m K/kW", "methods_and_checks": ["Each value is from VASP's force constants in that method, our T-matrix for one defect, and phono3py's Boltzmann equation, with our own sum over the three lowest branches. HSE06 and PBEsol take part of their force constants from r²SCAN, so the three aren't independent. Scattering by free carriers is left out, and for dopants that give them the measured added resistivity is typically four times r²SCAN's. For other impurities r²SCAN's is typically off by a factor of 1.6, either way. Both missed our pass mark of 1.5. Defects nearly always lower the conductivity, so the tally of signs says little here."], "members": [{"member": "H", "r²SCAN": 4.17, "HSE06": 4.71, "PBEsol": 4.56}, {"member": "F", "r²SCAN": 1.95, "HSE06": 2.12, "PBEsol": 2.06}, {"member": "Cl", "r²SCAN": 6.06, "HSE06": 6.91, "PBEsol": 6.43}], "agreement": {"all methods": {"on_each_member's_sign": {"agree": 3, "disagree": 0}, "on_each_pair's_order": {"agree": 3, "disagree": 0}}, "HSE06 against r²SCAN": {"on_each_member's_sign": {"agree": 3, "disagree": 0}, "on_each_pair's_order": {"agree": 3, "disagree": 0}, "mean_difference": 0.52, "mean_absolute_difference_as_percent_of_the_mean_size": 12.8, "mean_absolute_difference_in_changes_between_members_as_percent_of_their_mean_size": 16.5}, "PBEsol against r²SCAN": {"on_each_member's_sign": {"agree": 3, "disagree": 0}, "on_each_pair's_order": {"agree": 3, "disagree": 0}, "mean_difference": 0.29, "mean_absolute_difference_as_percent_of_the_mean_size": 7.1, "mean_absolute_difference_in_changes_between_members_as_percent_of_their_mean_size": 6.8}}}, {"quantity": "the fall in the conductivity, as a mean over directions, at 300 K with 1e20 defects per cm³, in per cent", "methods_and_checks": ["Each value is from VASP's force constants in that method, our T-matrix for one defect, and phono3py's Boltzmann equation, with our own sum over the three lowest branches. HSE06 and PBEsol take part of their force constants from r²SCAN, so the three aren't independent. Scattering by free carriers is left out, and for dopants that give them the measured added resistivity is typically four times r²SCAN's. For other impurities r²SCAN's is typically off by a factor of 1.6, either way. Both missed our pass mark of 1.5. Defects nearly always lower the conductivity, so the tally of signs says little here."], "members": [{"member": "H", "r²SCAN": 6.3, "HSE06": 6.4, "PBEsol": 6.4}, {"member": "F", "r²SCAN": 3.1, "HSE06": 3.0, "PBEsol": 3.0}, {"member": "Cl", "r²SCAN": 8.9, "HSE06": 9.1, "PBEsol": 8.8}], "agreement": {"margin": 1.0, "all methods": {"on_each_member's_sign": {"agree": 3, "disagree": 0}, "on_each_pair's_order": {"agree": 3, "disagree": 0}}, "HSE06 against r²SCAN": {"on_each_member's_sign": {"agree": 3, "disagree": 0}, "on_each_pair's_order": {"agree": 3, "disagree": 0}, "mean_difference": 0.0667, "mean_absolute_difference_as_percent_of_the_mean_size": 2.2, "mean_absolute_difference_in_changes_between_members_as_percent_of_their_mean_size": 5.2}, "PBEsol against r²SCAN": {"on_each_member's_sign": {"agree": 3, "disagree": 0}, "on_each_pair's_order": {"agree": 3, "disagree": 0}, "mean_difference": -0.0333, "mean_absolute_difference_as_percent_of_the_mean_size": 1.6, "mean_absolute_difference_in_changes_between_members_as_percent_of_their_mean_size": 3.4}}}, {"quantity": "the guest's mean stiffness against being moved alone, as a change in per cent from that of the atom that it replaces", "methods_and_checks": ["Each value is from VASP's force constants in that method, our T-matrix for one defect, and phono3py's Boltzmann equation, with our own sum over the three lowest branches. HSE06 and PBEsol take part of their force constants from r²SCAN, so the three aren't independent. Scattering by free carriers is left out, and for dopants that give them the measured added resistivity is typically four times r²SCAN's. For other impurities r²SCAN's is typically off by a factor of 1.6, either way. Both missed our pass mark of 1.5."], "members": [{"member": "H", "r²SCAN": -76.0, "HSE06": -76.0, "PBEsol": -76.0}, {"member": "F", "r²SCAN": -52.0, "HSE06": -52.0, "PBEsol": -51.0}, {"member": "Cl", "r²SCAN": -2.0, "HSE06": -4.0, "PBEsol": -2.0}], "agreement": {"margin": 2.0, "all methods": {"on_each_member's_sign": {"agree": 2, "disagree": 0, "too_close_to_tell": 1}, "on_each_pair's_order": {"agree": 3, "disagree": 0}}, "HSE06 against r²SCAN": {"on_each_member's_sign": {"agree": 2, "disagree": 0, "too_close_to_tell": 1}, "on_each_pair's_order": {"agree": 3, "disagree": 0}, "mean_difference": -0.667, "mean_absolute_difference_as_percent_of_the_mean_size": 1.5, "mean_absolute_difference_in_changes_between_members_as_percent_of_their_mean_size": 2.7}, "PBEsol against r²SCAN": {"on_each_member's_sign": {"agree": 2, "disagree": 0, "too_close_to_tell": 1}, "on_each_pair's_order": {"agree": 3, "disagree": 0}, "mean_difference": 0.333, "mean_absolute_difference_as_percent_of_the_mean_size": 0.8, "mean_absolute_difference_in_changes_between_members_as_percent_of_their_mean_size": 1.4}}}]}